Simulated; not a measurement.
{"formula": "Sr3Au4Zn2", "space_group": "C2/m", "property": "Bader charges", "method": {"name": "r²SCAN, with Bader's analysis of the density", "program": "our DFT code", "known_error": "In our tests on over 100 crystals, our DFT code's and VASP's mean charges of an element differed by 0.01 e in the median, and by about 0.3 e at most, in perchlorates, where our DFT code's match a calculation with all the electrons."}, "notes": ["Sites are numbered by element in the order of the structure's list, and are given only where an element's atoms differ by 0.05 e or more.", "A Bader charge is not an oxidation state: in a salt it's usually smaller, and in an alloy it also counts how the atoms share the space.", "Our own script averages the atoms' charges, and gives any maximum of the density on a bond between two like atoms of a non-metal or metalloid to those atoms.", "Electrons between the atoms, as in an electride, count as an atom's unless the density has a maximum there.", "The values leave out spin–orbit coupling."], "values": {"mean_charges_e": {"Sr": 1.41, "Au": -1.1, "Zn": 0.09}, "charges_of_unlike_sites_e": {"Au1": -1.14, "Au2": -1.06}, "mean_basin_volumes_Å3": {"Sr": 19.3, "Au": 31.4, "Zn": 18.5}}, "structure": {"cell": {"a": 11.284, "b": 4.622, "c": 9.022, "beta": 110.29}, "sites": [["Sr", "2a", 0, 0, 0], ["Sr", "4i", 0.3629, 0, 0.31], ["Au", "4i", 0.0971, 0, 0.4156], ["Au", "4i", 0.2818, 0, 0.9258], ["Zn", "4i", 0.3359, 0, 0.6666]], "relaxed_in": "r²SCAN", "starting_structure": "a calculated one from the Alexandria database"}, "ground_state": {"method": "r²SCAN", "program": "our DFT code", "energy_above_hull_meV_per_atom": 0, "magnetic_order": "none"}, "run_times": {"this_property": ["Our DFT code, r²SCAN single point with Bader charges (9 atoms, 480 k-points): 16 s on 16 vCPUs (AMD EPYC)."]}}